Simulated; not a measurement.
{"formula": "C20H14N2O2", "space_group": "P-1", "property": "point defect", "of": {"defect": "C vacancy", "site": ["C", "2i", 0.4736, 0.3493, 0.8894]}, "method": {"name": "r²SCAN+rVV10 supercell at one k-point, searched from several starting structures in PBEsol, corrected for its size, and set against HSE06's band edges", "program": "VASP 6.6.1, with our DFT code for the band edges and the permittivity, and pydefect 0.10.1 for the correction"}, "notes": ["Only the nearest neighbours are listed, so longer bonds may be left out."], "caution": "Some of these results are doubtful; see the notes after them.", "values": {"stable_charges": null, "transition_levels": null, "formation_energy_with_fermi_level_at_valence_band_top_eV": null, "formation_energy_with_fermi_level_in_mid_gap_eV": null}, "structure": {"cell": {"a": 5.79, "b": 8.641, "c": 14.872, "alpha": 74.18, "beta": 80.84, "gamma": 81.81}, "sites": [["C", "2i", 0.0065, 0.2433, 0.3173], ["C", "2i", 0.0254, 0.8387, 0.7533], ["C", "2i", 0.0552, 0.7647, 0.5233], ["C", "2i", 0.0635, 0.0219, 0.8786], ["C", "2i", 0.0952, 0.2975, 0.6312], ["C", "2i", 0.1114, 0.778, 0.358], ["C", "2i", 0.1157, 0.505, 0.1361], ["C", "2i", 0.1424, 0.0494, 0.1144], ["C", "2i", 0.148, 0.3171, 0.465], ["C", "2i", 0.1588, 0.1403, 0.1761], ["C", "2i", 0.173, 0.361, 0.3027], ["C", "2i", 0.1853, 0.8109, 0.4336], ["C", "2i", 0.1838, 0.6095, 0.0504], ["C", "2i", 0.2246, 0.3434, 0.5443], ["C", "2i", 0.2288, 0.9181, 0.7445], ["C", "2i", 0.251, 0.4678, 0.2112], ["C", "2i", 0.2479, 1.005, 0.8093], ["C", "2i", 0.3926, 0.6803, 0.0374], ["C", "2i", 0.4557, 0.548, 0.1982], ["C", "2i", 0.4736, 0.3493, 0.8894], ["H", "2i", 0.0478, 0.5481, 0.8533], ["H", "2i", 0.0757, 0.095, 0.9261], ["H", "2i", 0.0748, 0.6371, -0.0059], ["H", "2i", 0.1509, 0.3216, 0.6918], ["H", "2i", 0.2103, 0.8127, 0.2886], ["H", "2i", 0.2901, 0.0308, 0.0623], ["H", "2i", 0.3198, 0.1931, 0.1723], ["H", "2i", 0.3393, 0.8742, 0.4252], ["H", "2i", 0.3132, 0.293, 0.8974], ["H", "2i", 0.3393, 0.8782, 0.6265], ["H", "2i", 0.3814, 0.4043, 0.5348], ["H", "2i", 0.4048, 0.0656, 0.8002], ["H", "2i", 0.4481, 0.7608, 0.9699], ["H", "2i", 0.5105, 0.5276, 0.6731], ["O", "2i", 0.4129, 0.4714, 0.7319], ["O", "2i", 0.4048, 0.9165, 0.674], ["N", "2i", 0.1132, 0.805, 0.5981], ["N", "2i", 0.2521, 0.3814, 0.3771]], "relaxed_in": "r²SCAN+rVV10", "starting_structure": "a measured one from the Crystallography Open Database"}, "ground_state": {"method": "r²SCAN+rVV10", "program": "our DFT code", "energy_above_hull_meV_per_atom": 206, "magnetic_order": "none"}, "notes_on_the_results": {"notes": ["Charges from +2 to −2 were calculated, in a supercell of 152 atoms whose images lie 9.7 Å apart. There, at one mean-value k-point, away from Γ, VASP relaxed ten defect structures with PBEsol, and then, with r²SCAN+rVV10, the best at each charge that the defect held. A relaxation stops, often at its first step in the second functional, once it is predicted to gain under 4 meV more in the first or 8 meV in the second, and that gain is counted. One that runs out of steps may have up to 50 meV left. The size correction (after Kumagai and Oba) uses a static permittivity of 2.7 to 4.7 by axis. Of two sites it is on the one that is lowest at a charge of 0, by 0.82 eV in PBEsol. Its other charges were started only there, and on another site its levels may differ. Of the 20 sites that C has, only three were calculated.", "The band edges are HSE06's, by our DFT code, 2.6 eV apart. Aligned by the mean electrostatic potential, HSE06's valence-band top lies 0.30 eV below r²SCAN+rVV10's, and its conduction-band bottom 0.35 eV above r²SCAN+rVV10's, whose gap is 1.97 eV with the supercell's settings. Unless it is said below, a deep level stays put while those edges move, so its depth changes by that edge's shift.", "The defect's levels aren't settled, since at a charge of +2 a run didn't finish or didn't settle.", "The study goes on without counting those runs of the defect, so none of the numbers below is settled. That leaves no calculated state at a charge of +2, though one there may be stable. It may lie far lower, so any formation energy below may be far too high, and any charge beyond those that were calculated is a guess. As the Fermi level rises through the gap, the defect's charge goes from +1 to 0. (+1/0) lies 0.25 eV above the valence-band top and 2.36 eV below the conduction-band bottom. At a charge of +1 the hole has a wide orbital made of the band's own states, so that hole's energy is counted from the valence-band top, and moves with it from r²SCAN to HSE06.", "At a charge of 0, one H atom nearby moves 1.9 Å, into the empty site, and then has 1 C at 1.10 Å, while 2 other H atoms move 1.0 to 1.2 Å, and 3 atoms have between them formed 1 C–H bond of 1.10 Å and 1 C–C bond of 1.50 Å. At a charge of +1, with one unpaired electron and 38% of the atoms' spin on two C, one H atom nearby moves 2.0 Å, into the empty site, and then has 1 C at 1.10 Å, while one other H atom moves 1.1 Å towards the site, and 3 atoms have between them formed 1 C–H bond of 1.10 Å and 1 C–C bond of 1.52 Å.", "Formation energy, not settled: 0.57 eV with the Fermi level in mid-gap (0.32 eV at the valence-band top and 0.57 eV at the conduction-band bottom), with a chemical potential, counted from the element at 0 K, of 0.00 eV for C, in equilibrium with elemental C, solid CH₄ from the Materials Project, solid NH₃·H₂O and solid H₂O from the Materials Project. By these energies the crystal can't form from H₂, N₂ and O₂ at 1000 K and 1 bar (−0.71 eV for H, −1.03 eV for N and −1.10 eV for O), so, of the growths that its competing phases allow, the one that needs the least of those gases is taken, whether or not it is the best. These energies put the crystal 206 meV per atom above its competing phases of other formulas, so it is taken as level with them, which narrows the chemical potentials' range or fixes them.", "At a charge of +1 the defect can capture an electron from the conduction-band bottom, which frees 2.36 eV. Its luminescence isn't settled, since with the atoms held the charge of 0 came out below its relaxed state, so these numbers are only for information. The relaxation is −0.08 eV within the cell, and −0.04 eV with the correction for its size, which would put the emission's peak at 2.40 eV.", "At a charge of +2 at least one starting structure didn't settle, or rearranged the whole cell, and is left out. It didn't settle on every site, so a lower one may have been missed.", "The remaining notes are on the crystal's structure and ground state.", "In our tests on crystals of molecules, so narrow a gap in r²SCAN+rVV10 was typically 25 to 40% narrower than HSE06's, which may itself be too narrow."], "on_the_method": {"known_error": "This sort of defect wasn't checked systematically, but donors' levels deeper than 0.1 eV were 0.4 eV from measured ones on average, and anion vacancies' 0.6 eV; formation energies were 0.5 eV off for Schottky and Frenkel pairs, nearly all in halides, and a like calculation of neutral oxygen vacancies was 0.8 eV off."}}, "run_times": {"this_property": ["Our DFT code, r²SCAN single point, 2 runs (76 atoms): 13 s (18 k-points) and 25 s (64 k-points) on 16 vCPUs (Intel Xeon).", "Our DFT code, r²SCAN single point with band energies, 3 runs (76 atoms): from 19 s (30 k-points, bands at 4 k-points) to 38 s (18 k-points, bands at 70 k-points) on 16 vCPUs (Intel Xeon), summing to 79 s.", "Our DFT code, HSE06 single point with band energies (76 atoms, 18 k-points, bands at 4 k-points): 6.3 min on 32 vCPUs (Intel Xeon).", "Our DFT code, r²SCAN DFPT Γ-point phonons, permittivity and Born charges with their ground state (76 atoms, 24 k-points, further k-points of its own for the field's response): 4.9 min on 16 vCPUs (Intel Xeon).", "pydefect, finite-size charge corrections, 10 runs: 1 to 3 s each on 4 vCPUs, summing to 21 s.", "Its runs, timed or not, include those on the perfect crystal, and any on an element, but not those behind its hull of competing phases."]}}